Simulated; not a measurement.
{"formula": "LaPdCu4", "space_group": "P-6m2", "property": "electric field gradients and quadrupole couplings", "method": {"name": "r²SCAN", "program": "our DFT code", "known_error": "In our tests on 74 crystals, 83 quadrupole couplings of various elements lay typically 10% from the measured ones, and within 25% four times in five, though small ones can be far off."}, "notes": ["The gradients are for atoms at rest. Vzz is the tensor's principal value of largest size. A coupling is the size of eQVzz/h, for the isotope's tabulated quadrupole moment Q (Stone, IAEA, INDC(NDS)-0833, 2021). A site's number counts its element's sites in the structure's order.", "The gradient at Pd is what is left of large parts that cancel. In our repeats of gradients over 0.3 × 10²¹ V/m² that passed our other checks, our DFT code's and VASP's sizes differed by over a quarter at 3 of 36 sites of Pd and 12 of 55 of Pt."], "caution": "Some of these results are doubtful; see the notes after them.", "values": {"sites": {"La": {"Vzz_1e21_V_per_m2": 13.2, "asymmetry": 0.0, "isotope": "139La", "quadrupole_coupling_size_MHz": 65.8, "highest_NQR_line_MHz": 14.1}, "Pd": {"Vzz_1e21_V_per_m2": -6.12, "asymmetry": 0.0, "isotope": "105Pd", "quadrupole_coupling_size_MHz": 97.6, "highest_NQR_line_MHz": 29.3}, "Cu1": {"Vzz_1e21_V_per_m2": -3.78, "asymmetry": 0.0, "Vzz_axis": "along c", "isotope": "63Cu", "quadrupole_coupling_size_MHz": 20.1, "highest_NQR_line_MHz": 10.0}, "Cu2": {"Vzz_1e21_V_per_m2": 5.97, "asymmetry": 0.37, "Vzz_axis": "at right angles to c", "isotope": "63Cu", "quadrupole_coupling_size_MHz": 31.7, "highest_NQR_line_MHz": 16.2}}}, "structure": {"cell": {"a": 5.171, "c": 4.176}, "sites": [["La", "1a", 0, 0, 0], ["Pd", "1c", "1/3", "2/3", 0], ["Cu", "1e", "2/3", "1/3", 0], ["Cu", "3k", 0.5039, 0.4961, 0.5]], "relaxed_in": "r²SCAN", "starting_structure": "a calculated one, made by putting other elements into a structure from the Materials Project or the Crystallography Open Database and relaxing it with the learned potential PET-OMat"}, "ground_state": {"method": "r²SCAN", "program": "our DFT code", "energy_above_hull_meV_per_atom": 34, "magnetic_order": "none"}, "notes_on_the_results": {"notes": ["By Löwdin's projections, Cu1's d orbitals hold 9.74 electrons, and dxy + dx²−y² − (dxz + dyz)/2 − dz² is +0.01, with z along the axis of Vzz; Cu2's d orbitals hold 9.76 electrons, and dxy + dx²−y² − (dxz + dyz)/2 − dz² is −0.01, with z along the axis of Vzz. These counts move charge from anions to cations, so they compare only between sites with like neighbours, and to about 0.03 electron. A positive imbalance makes Vzz more positive, but uneven p orbitals, which aren't counted, often outweigh it.", "At La and Pd, a coarser mesh of k-points may change the gradient by up to a quarter, or by 0.04 × 10²¹ V/m² where it is small.", "The remaining notes are on the crystal's structure and ground state.", "The crystal lies 34 meV per atom above another structure of this formula, one from our own calculations in space group Cmmm."]}, "run_times": {"this_property": ["Our DFT code, r²SCAN single point with electric field gradients, 2 runs (6 atoms): 40 s (2,160 k-points) and 85 s (5,120 k-points) on 4 vCPUs (AMD EPYC).", "Our DFT code, r²SCAN single point (6 atoms, 1,200 k-points): 39 s on 4 vCPUs (AMD EPYC).", "Together these used 11 vCPU-minutes."]}}